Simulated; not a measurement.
{"formula": "GaIBr", "space_group": "P1", "property": "refractive index and optical absorption", "method": {"name": "r²SCAN+rVV10 by independent particles, moved to HSE06's gap, without excitons, local fields, phonons or spin–orbit coupling", "program": "dft", "known_error": "In our tests on 54 crystals with direct gaps over 1.2 eV, it missed the refractive index measured below the gap by 3% on average, while Abbe numbers were about a quarter too high, and absorption near the edge was often only half the measured."}, "notes": ["Local fields would lower the index and the absorption most for light polarised perpendicular to its chains. If p, d or f levels of I form a band edge, spin–orbit coupling mixes them, which can shrink the spread between polarisations.", "The onsets share the error of HSE06's gap. In our tests on 31 oxides and halides of Zn, Cd, Ga, In, Ge, Sn or Sb, HSE06's gap was nearly always narrower than the measured one, by 0.55 eV on average.", "Coordinates of k are in the reciprocal axes of the conventional cell.", "The remaining notes are on the crystal's structure and ground state.", "The gap of a halide in r²SCAN+rVV10 is typically 25 to 35% too narrow, by our tests.", "With spin–orbit coupling a gap in r²SCAN+rVV10 is usually too narrow, so it needn't be nearer the real one than the gap without."], "caution": "Some of these results are doubtful; see the notes after them.", "structure": {"cell": {"a": 5.282, "b": 6.472, "c": 6.657, "alpha": 78.8, "beta": 82.23, "gamma": 81.75}, "sites": [["Ga", "1a", 0, 0, 0], ["Ga", "1a", 0.3292, 0.1392, 0.1371], ["I", "1a", 0.1318, 0.7414, 0.7568], ["I", "1a", 0.6687, 0.8226, 0.2992], ["Br", "1a", 0.2259, 0.3653, 0.3736], ["Br", "1a", 0.6635, 0.2804, 0.8594]], "relaxed_in": "r²SCAN+rVV10", "starting_structure": "a calculated one from the Open Quantum Materials Database"}, "values": {"refractive_index_at_long_wavelengths": 2.09, "electronic_permittivity": 4.38, "refractive_index_at_589_nm": 2.21, "refractive_index_at_589_nm_by_polarisation": {"at 49° from b": 2.11, "at 45° from a": 2.24, "another way at 45° from a": 2.28}, "birefringence_at_long_wavelengths": 0.147, "birefringence_at_589_nm": 0.172, "abbe_number": 11, "onset_of_direct_absorption_at_1_per_μm_eV": 2.93, "onset_above_band_gap_eV": 0.12, "onset_of_direct_absorption_at_10_per_μm_eV": 3.43, "direct_absorption_at_589_nm_per_μm": 0, "efficiency_of_an_ideal_solar_cell_0.5_μm_thick_by_direct_absorption_percent": 5.2}, "ground_state": {"method": "r²SCAN+rVV10", "program": "dft", "energy_above_hull_meV_per_atom": 10, "magnetic_order": "none"}, "notes_on_the_results": {"notes": ["Every transition is moved up by 0.55 eV, which makes the least direct gap 2.91 eV, as in HSE06. The band gap in HSE06 is 2.81 eV, and without phonons nothing is absorbed between the two.", "The transition across r²SCAN+rVV10's least direct gap, at a point near k = (0.27, 0.25, 0.25), is allowed: its Kane energy 2|p|²/m is 1.90 eV, as a mean over polarisations.", "Some polarisation reaches 1 per μm at 2.91 eV, and at 3.32 eV all of them do, a spread of 0.41 eV. The first polarisation lies at 24° from a and the last at 33° from b, 87° apart.", "Up to 10 eV, the mean ε₂, smoothed by 0.1 eV, has peaks of 3.3 at 4.2 eV, 5.4 at 5.8 eV, 5.3 at 7.7 eV and 4.6 at 9.2 eV.", "Sunlight (AM1.5G) offers 3.0 mA/cm² above the band gap of 2.81 eV, of which a film 500 nm thick on a mirror, with no reflection at its front, absorbs 2.2 by direct transitions. With only the radiative loss of a perfect absorber with that gap, a film's efficiency would be 5.2%.", "Spin–orbit coupling, which is left out, narrows the least direct gap by 0.20 eV, and may move the onsets by as much. The Abbe number would be lower, with the edge so near to blue light."]}, "run_times": {"this_property": ["HSE06 single point with band energies (6 atoms, 45 k-points, bands at 9 k-points): 22 s on 16 vCPUs (Intel Xeon).", "r²SCAN+rVV10 single point with independent-particle optics (6 atoms, 90 k-points, 75 bands, k·p interpolation between the k-points): 49 s on 4 vCPUs (Intel Xeon).", "r²SCAN+rVV10 single point with independent-particle optics (6 atoms, 90 k-points, 1 k-point for the optics, 14 empty bands): 36 s on 4 vCPUs (Intel Xeon).", "Together these used 12 vCPU-minutes."]}}